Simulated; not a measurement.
{"formula": "SrMg2Sb2", "space_group": "P-3m1", "property": "point defect", "of": {"defect": "Al on Mg's site"}, "method": {"name": "HSE06 supercell at one k-point, with the atoms held where r²SCAN+rVV10 left them after a search in PBEsol, and corrected for its size", "program": "VASP 6.6.1, with our DFT code for the band gap and the permittivities, and pydefect 0.10.1 for the correction"}, "notes": ["Charges from +1 to −1 were calculated, in a supercell of 50 atoms whose images lie 11.3 Å apart. There, at one mean-value k-point, away from Γ, VASP relaxed ten defect structures with PBEsol, and then, with r²SCAN+rVV10, the best at each charge that the defect held. A relaxation stops, often at its first step in the second functional, once it is predicted to gain under 4 meV more in the first or 8 meV in the second, and that gain is counted. One that runs out of steps may have up to 50 meV left. The size correction (after Kumagai and Oba) uses a static permittivity of 13.2 to 14.6 by axis.", "Only the nearest neighbours are listed, so longer bonds may be left out.", "A shallow level's depth isn't the hybrid's own, since the model takes its mass and permittivity from the study in r²SCAN.", "The remaining notes are on the crystal's structure and ground state.", "The gap in r²SCAN+rVV10 is typically 20 to 30% too narrow, by our tests.", "With spin–orbit coupling a gap in r²SCAN+rVV10 is usually too narrow, so it needn't be nearer the real one than the gap without."], "caution": "Some of these results are doubtful; see the notes after them.", "structure": {"cell": {"a": 4.708, "c": 7.821}, "sites": [["Sr", "1a", 0, 0, 0], ["Mg", "2d", "1/3", "2/3", 0.3723], ["Sb", "2d", "1/3", "2/3", 0.7429]], "relaxed_in": "r²SCAN+rVV10", "starting_structure": "a measured one from the Crystallography Open Database"}, "values": {"host_band_gap_eV": 1.5, "stable_charges": [1, 0], "transition_levels": [{"charges": "+1/0", "above_valence_band_eV": 1.48, "below_conduction_band_eV": 0.02, "kind": "shallow donor"}]}, "ground_state": {"method": "r²SCAN+rVV10", "program": "our DFT code", "energy_above_hull_meV_per_atom": 0, "magnetic_order": "none"}, "notes_on_the_results": {"notes": ["VASP then ran HSE06 on two of the defect's structures and on the perfect cell, with the atoms held. Those are the states that were stable in r²SCAN or might become so, and the hybrid hasn't tested any other charge. The valence-band top is the perfect cell's highest level, moved by r²SCAN's step from its k-point to the true top, and the gap of 1.5 eV is HSE06's by our DFT code. These values leave out spin–orbit coupling, which narrows the ground state's gap by 0.21 eV.", "As the Fermi level rises through the gap, the defect's charge goes from +1 to 0. (+1/0) is shallow: no deeper state of its electron was found, and a hydrogen-like model with a calculated band mass of 0.32 free-electron masses binds it by roughly 0.023 eV. No negative state was found to be stable in the gap.", "Counting from the valence-band top, the study from r²SCAN+rVV10's energies, in the same gap, has (+1/0) shallow, about 0.023 eV from the conduction-band bottom by a hydrogen-like model.", "At a charge of +1, it has 4 Sb at 2.75 Å and 3 Mg at 3.41 Å, where Mg had 4 Sb at 2.86 to 2.90 Å and 3 Mg at 3.37 Å.", "In HSE06 some of the charge is in a band at a charge of 0, so that state is left out.", "At a charge of −1 the extra electrons spread widely from each of the search's usual starting structures that settled in PBEsol, whose conduction band lies too low. So four distorted starting structures were relaxed again at a k-point where that band lies 0.38 eV higher. None gave a settled structure with those electrons localised in the gap. A DX centre isn't ruled out.", "These further numbers aren't settled. A state at a charge of 0 isn't counted, since some of the charge is in a band. If it is counted, then by HSE06's own states, at +1 and 0, (+1/0) lies 0.15 eV below the conduction-band bottom. The energy of so spread an electron depends on the cell. At its one k-point, the perfect crystal's lowest empty level lies 0.17 eV above the conduction-band bottom, and the electron gains up to 0.09 eV by exchange with itself."], "on_the_method": {"known_error": "Twenty donors' levels were 0.13 eV from measured ones on average, but the eight deeper than 0.1 eV were 0.3 off and the worst 1.2."}}, "run_times": {"this_property": ["Our DFT code, r²SCAN single point, 2 runs (5 atoms): 5 s (75 k-points) and 7 s (288 k-points) on 4 vCPUs (AMD EPYC).", "Our DFT code, r²SCAN single point with band energies, 2 runs (5 atoms, 75 k-points): 6 s (bands at 22 k-points) and 9 s (bands at 68 k-points) on 4 vCPUs (AMD EPYC).", "Our DFT code, HSE06 single point with band energies (5 atoms, 144 k-points, bands at 1 k-point): 16 s on 16 vCPUs (AMD EPYC).", "Our DFT code, r²SCAN single point with band energies (5 atoms, 144 k-points, bands at 4 k-points): 3 s on 4 vCPUs (AMD EPYC).", "Our DFT code, r²SCAN DFPT Γ-point phonons, permittivity and Born charges with their ground state (5 atoms, 144 k-points, 405-point k-mesh for the density and further k-points of its own for the field's response): 48 s on 16 vCPUs (Intel Xeon).", "pydefect, finite-size charge corrections, 10 runs: 2 to 3 s each on 4 vCPUs (AMD EPYC), summing to 21 s.", "Its runs, timed or not, include those on the perfect crystal, and the semilocal search for the defect's structures."]}}